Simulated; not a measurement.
{"formula": "Zn4O3S", "space_group": "I-42m", "property": "Pockels effect", "method": {"name": "r²SCAN perturbation theory for χ⁽²⁾, the Raman tensors, the Born charges and the vibrations at Γ, in a clamped cell at 0 K and at low optical frequency", "program": "The DFT code, with our own scripts for combining those by Veithen, Gonze and Ghosez's formula", "known_error": "In our tests on three crystals whose gaps in r²SCAN are under 1.5 eV, CdSe's r was 0.9 times the measured one, GaAs's 1.4 times, and CuCl's had the wrong sign."}, "notes": ["r is in Voigt's notation, with x, y and z along a, b and c. Symmetry gives the entries that aren't listed, and all change sign in the inverted crystal.", "Each largest value is over all polarisations of the light and directions of the field. The field's sense, which isn't given, is the one that makes r positive, and its parts' signs follow that.", "A field E changes the refractive index n by −n³rE/2.", "r²SCAN can make the gap of an oxide of Zn far too narrow and the electrons' response too large, as in our tests it made ZnO's d₃₃ three times what Zu et al. (arXiv:2304.14532) measured.", "The remaining notes are on the crystal's structure and ground state.", "The gap of an oxide of Zn, Cd, In or tetravalent Sn in r²SCAN is often half the real one."], "values": {"largest_r_pm_per_V": 3.14, "largest_n3r_pm_per_V": 34.1, "largest_n3r_over_the_permittivity_along_the_field_pm_per_V": 3.5, "of_the_largest_r": {"light_polarised": "at θ = 55° from z and φ = 45° from x", "field": "at θ = 54° from z and φ = 45° from x", "electrons_part_pm_per_V": 2.85, "ions_part_pm_per_V": 0.3, "clamped_permittivity_along_the_field": 9.75, "vibrations_that_give_most": [{"frequency_cm-1": 327, "part_pm_per_V": 0.24, "kinetic_energy": "59% on S, 25% on Zn and 16% on O"}, {"frequency_cm-1": 315, "part_pm_per_V": 0.14, "kinetic_energy": "57% on S, 27% on Zn and 16% on O"}, {"frequency_cm-1": 419, "part_pm_per_V": -0.06, "kinetic_energy": "69% on O, 20% on S and 11% on Zn"}]}, "r_pm_per_V": {"r63": -2.74, "r41": -2.71}, "electrons_parts_pm_per_V": {"r63": -2.51, "r41": -2.44}, "ions_parts_pm_per_V": {"r63": -0.22, "r41": -0.27}, "refractive_indices_for_light_polarised": {"across c": 2.203, "along c": 2.236}}, "structure": {"cell": {"a": 4.782, "c": 9.38}, "sites": [["Zn", "8i", 0.2231, 0.2231, 0.1367], ["O", "2a", 0, 0, 0], ["O", "4d", 0, 0.5, 0.25], ["S", "2b", 0, 0, 0.5]], "relaxed_in": "r²SCAN", "starting_structure": "a calculated one from the Open Quantum Materials Database"}, "ground_state": {"method": "r²SCAN", "program": "dft", "energy_above_hull_meV_per_atom": 68, "magnetic_order": "none"}, "notes_on_the_results": {"notes": ["The electrons' response keeps r²SCAN's own gap, which is about 1.3 eV on its k-mesh, though a mesh can miss the band edges. The cell is clamped, as above its acoustic resonances, so the part that a piezoelectric strain adds is left out.", "The product n³r is largest for about the same light and field as r.", "The ratio of n³r to the clamped permittivity along the field is largest for about the same light and field as r."]}, "run_times": {"this_property": ["r²SCAN DFPT Raman tensors and χ⁽²⁾ with their ground state (8 atoms, 5×5×5 k-mesh, 9×9×9 k-mesh for the density and further k-points of its own for the field's response): 2.1 min on 16 vCPUs (AMD EPYC).", "r²SCAN DFPT Γ-point phonons, permittivity and Born charges with their ground state (8 atoms, 200 k-points, further k-points of its own for the field's response): 33 s on 16 vCPUs (AMD EPYC).", "Together these used 42 vCPU-minutes."]}}